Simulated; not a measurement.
{"formula": "Fe4O5", "space_group": "Cmcm", "property": "relaxed structure and ground state", "method": {"name": "B3LYP", "program": "dft", "in_general": "The crystal is relaxed with density functional theory in a plane-wave PAW code, using B3LYP, a hybrid functional that was fitted to molecules, with a fifth of exact exchange, with spin. DFT starts from a learned potential's guess (PET-MAD or PET-OMat) where that lies near the starting structure, and from the starting structure too where the guess goes far. A few collinear magnetic orders are tried wherever a moment survives, and the relaxation keeps the starting symmetry unless such an order lowers it. All this is at 0 K, for perfectly ordered crystals, without zero-point energy, spin–orbit coupling, a Hubbard U or long-range dispersion forces. Here r²SCAN relaxes each crystal first and searches its magnetic orders. B3LYP then relaxes it again on a coarser k-mesh, and its energy is corrected to the usual mesh by the change that r²SCAN shows between the two. In HSE06, where we tested it, that leaves an error of about 2 meV per atom in an insulator, and up to 20 in a metal. Where both functionals give a crystal no moments and a gap of over 0.15 eV, and r²SCAN shows that the coarser mesh displaces its structure, that is corrected in the same way."}, "notes": ["B3LYP began from r²SCAN's result, and ran on a coarser k-mesh. Its energy is corrected to the usual mesh by the change that r²SCAN shows between the two, which in a metal leaves it uncertain by 5 to 20 meV per atom."], "structure": {"cell": {"a": 2.883, "b": 9.923, "c": 12.762}, "sites": [["Fe", "4a", 0, 0, 0], ["Fe", "4c", 0, 0.5035, 0.25], ["Fe", "8f", 0, 0.2574, 0.6199], ["O", "4c", 0, 0.8439, 0.25], ["O", "8f", 0, 0.0933, 0.1425], ["O", "8f", 0, 0.3596, 0.0451]], "relaxed_in": "B3LYP", "starting_structure": "a measured one from the Crystallography Open Database", "before_relaxation": {"space_group": "Cmcm", "cell": {"a": 2.896, "b": 9.822, "c": 12.581}, "sites": [["Fe", "4a", 0, 0, 0], ["Fe", "4c", 0, 0.4925, 0.25], ["Fe", "8f", 0, 0.2657, 0.616], ["O", "4c", 0, 0.8236, 0.25], ["O", "8f", 0, 0.0894, 0.1423], ["O", "8f", 0, 0.354, 0.0374]]}}, "values": {"volume_Å3_per_atom": 10.14, "density_g_per_cm3": 5.52, "formation_energy_eV_per_atom": -1.628, "band_gap_eV": 0.0, "magnetic_order": "ferrimagnetic", "net_spin_moment_μB_per_formula_unit": 4.75, "largest_atomic_spin_moment_μB": 3.86}, "measured": ["Measured at an unlisted temperature: a = 2.896 Å, b = 9.822 Å and c = 12.581 Å (Guignard and Crichton, Mineralogical Magazine 78, 361, 2014; COD 9017651). The relaxed volume is 2.0% larger. In the measured cell, the relaxed fractional coordinates put every atom within 0.20 Å of its measured place."], "notes_on_the_results": {"notes": ["Relaxed Fe₄O₅: space group Cmcm, 18 atoms in the primitive cell, 10.14 Å³ per atom, 5.52 g/cm³", "Neighbours: Fe1 has 6 O (2 at 2.04 and 4 at 2.09 Å) [FeO₆ octahedron, angles 87 to 93°]. Fe2 has 6 O (2 at 2.14 and 4 at 2.18 Å) and 4 Fe (2 at 2.88 and 2 at 2.90 Å) [FeO₆ trigonal prism]. Fe3 has 6 O at 1.94 to 2.34 Å and 4 Fe (2 at 2.88, 1 at 2.90 and 1 at 2.98 Å) [FeO₆ octahedron, uneven bonds, angles 79 to 104°]. O1 has 4 Fe (2 at 1.94 and 2 at 2.14 Å). O2 has 5 Fe (1 at 2.04, 2 at 2.09 and 2 at 2.18 Å). O3 has 5 Fe (2 at 2.08, 2 at 2.09 and 1 at 2.34 Å).", "Formation energy: −1.628 eV per atom, from ferromagnetic bcc Fe (space group Im-3m) and O₂ molecules.", "Magnetism: undecided, since the lowest states are too close to rank with confidence. One has opposed spins and no net moment, and the results here are for another, which is ferrimagnetic, with a net moment of 4.75 μB per formula unit (μ₀M = 0.607 T). That doubt is from r²SCAN's search. Spins are opposed in half of the Fe2–Fe3 pairs at 2.90 Å and in all of the Fe1–Fe3 pairs at 2.98 Å. The pairs that O bridges at over 140° are Fe–O–Fe at 4.09 Å (146°), half opposed; and Fe–O–Fe at 4.14 Å (168°), all opposed. The moments within atomic spheres, whose radii are about 0.4 of each atom's shortest bond and so grow with it, are Fe1 3.86 and −3.64; Fe2 3.63; Fe3 3.78 and −3.57; O1 0.13; O2 0.21 and 0.08; O3 0.13 and 0.03 μB. r²SCAN searched the magnetic orders from 55 collinear starts, and its best with opposed spins was then relaxed in B3LYP, as were parallel spins. In B3LYP it lies 78 meV per Fe below them, give or take 45 on these k-meshes. In r²SCAN itself, the best order with opposed spins lies 96 meV per Fe below parallel spins.", "This state strains the crystal by up to 1.6% and shifts atoms by up to 0.09 Å, which is averaged out in the structure above. Before that averaging, half of Fe3 has 6 O (5 at 1.94 to 2.06 and 1 at 2.48 Å) and half has 6 O at 1.94 to 2.20 Å; half of Fe1 has 6 O at 2.05 Å and half has 6 O (2 at 2.03 and 4 at 2.12 Å); Fe2 has 6 O (2 at 2.14, 2 at 2.16 and 2 at 2.20 Å).", "r²SCAN had relaxed the crystal to 9.75 Å³ per atom.", "Band gap (B3LYP): none, so it is a metal."]}, "run_times": {"this_calculation": ["r²SCAN single point, 38 runs: from 10 s (18 atoms, 120 k-points, light settings) to 14 min (36 atoms, 288 k-points, spin-polarised) on 4 vCPUs, summing to 35 min.", "r²SCAN single point, 5 runs (spin-polarised): from 3 s (36 atoms, 90 k-points, light settings) to 4 s (18 atoms, 576 k-points) on one H100 GPU, summing to 18 s.", "r²SCAN single point, 27 runs (spin-polarised): from 6 s (18 atoms, 120 k-points, light settings) to 30 s (36 atoms, 90 k-points, light settings) on 16 vCPUs, summing to 6.1 min.", "r²SCAN relaxation, 3 runs (spin-polarised): from 20 s (18 atoms, 216 k-points, 6 steps) to 51 s (36 atoms, 60 k-points, 6 steps) on 16 vCPUs, summing to 92 s.", "r²SCAN relaxation, 2 runs (spin-polarised, 6 steps): 4 s (18 atoms, 216 k-points) and 6 s (36 atoms, 108 k-points) on one H100 GPU.", "r²SCAN relaxation, 2 runs (18 atoms, 216 k-points, spin-polarised, 7 steps): 2.9 to 4.2 min each on 4 vCPUs (Intel Xeon).", "r²SCAN+U single point, 17 runs: from 15 s (18 atoms, 120 k-points, light settings) to 3.8 min (18 atoms, 120 k-points, spin-polarised, light settings) on 4 vCPUs, summing to 20 min.", "r²SCAN+U single point, 38 runs (spin-polarised): from 13 s to 98 s (both of those: 18 atoms, 120 k-points, light settings) on 16 vCPUs, summing to 23 min.", "r²SCAN+U search for the lowest filling of the orbitals, 2 runs (spin-polarised, light settings): 34 s (36 atoms, 10 k-points) and 9.7 min (18 atoms, 20 k-points) on 4 vCPUs.", "r²SCAN+U single point, with its SCF unconverged, 2 runs (18 atoms, 120 k-points, spin-polarised, light settings): 2.6 to 4.5 min each on 4 vCPUs (AMD EPYC).", "r²SCAN+U single point, with its SCF unconverged, 2 runs (36 atoms, 90 k-points, spin-polarised, light settings): 3.9 to 5.1 min each on 16 vCPUs (AMD EPYC).", "r²SCAN+U single point, 4 runs (spin-polarised, light settings): from 36 s (36 atoms, 60 k-points) to 4.8 min (18 atoms, 120 k-points) on 16 vCPUs (AMD EPYC), summing to 9.7 min.", "r²SCAN+U single point, 2 runs (36 atoms, 90 k-points, spin-polarised, light settings): 5.0 to 7.5 min each on 32 vCPUs.", "r²SCAN+U single point (18 atoms, 120 k-points, spin-polarised, light settings): 68 s on one H100 GPU.", "B3LYP single point, 4 runs (18 atoms, 96 k-points, spin-polarised): 17 to 26 min each on 16 vCPUs (Intel Xeon), summing to 88 min.", "PBEsol+U single point, 4 runs (18 atoms, spin-polarised): from 5 s to 15 s (both of those: 15 k-points) on 4 vCPUs, summing to 38 s.", "PBEsol+U search for the lowest filling of the orbitals, 2 runs (18 atoms, spin-polarised, light settings): 57 s (15 k-points) and 8.5 min (20 k-points) on 4 vCPUs (Intel Xeon).", "B3LYP relaxation, 2 runs (18 atoms, 96 k-points, spin-polarised): 67 min (10 steps) and 82 min (8 steps) on 16 vCPUs.", "Together these used 89 vCPU-hours and 97 s of an H100."]}}